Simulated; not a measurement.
{"formula": "Cs2TeBr6", "space_group": "Fm-3m", "property": "relaxed structure and ground state", "method": {"name": "LAK", "program": "VASP 6.6.1", "in_general": "The crystal is relaxed with density functional theory in VASP, a plane-wave PAW code, using LAK, a meta-GGA functional, with spin. DFT starts from a learned potential's guess (PET-MAD or PET-OMat) where that lies near the starting structure, and from the starting structure too where the guess goes far. A few collinear magnetic orders are tried wherever a moment survives, and the relaxation keeps the starting symmetry unless such an order lowers it. All this is at 0 K, for perfectly ordered crystals, without zero-point energy, spin–orbit coupling, a Hubbard U or long-range dispersion forces. VASP gives the energies, forces and stresses, and our own optimiser moves the atoms and the cell, with the stress corrected for the finite cutoff."}, "structure": {"cell": {"a": 11.022}, "sites": [["Cs", "8c", 0.25, 0.25, 0.25], ["Te", "4a", 0, 0, 0], ["Br", "24e", 0.2495, 0, 0]], "relaxed_in": "LAK", "starting_structure": "a measured one from the Crystallography Open Database", "before_relaxation": {"space_group": "Fm-3m", "cell": {"a": 10.873}, "sites": [["Cs", "8c", 0.25, 0.25, 0.25], ["Te", "4a", 0, 0, 0], ["Br", "24e", 0.2486, 0, 0]]}}, "values": {"volume_Å3_per_atom": 37.19, "density_g_per_cm3": 4.33, "formation_energy_eV_per_atom": -1.224, "band_gap_eV": 2.15, "least_direct_gap_eV": 2.41, "magnetic_order": "none"}, "measured": ["Measured at an unlisted temperature: a = 10.873 Å (Zeitschrift für Naturforschung B 42, 1273, 1987; COD 7222860). The relaxed volume is 4.2% larger. In the measured cell, the relaxed fractional coordinates put every atom within 0.01 Å of its measured place."], "notes_on_the_results": {"notes": ["Relaxed Cs₂TeBr₆: space group Fm-3m, 9 atoms in the primitive cell, 37.19 Å³ per atom, 4.33 g/cm³", "Neighbours: Cs has 12 Br at 3.90 Å [CsBr₁₂ cuboctahedron]. Te has 6 Br at 2.75 Å [TeBr₆ octahedron]. Br has 1 Te at 2.75 Å and 4 Cs at 3.90 Å.", "Formation energy: −1.224 eV per atom, from bcc Cs (space group Im-3m), trigonal Te (space group P3_121) and solid Br₂ (space group Cmce).", "Magnetism: no moments survive from a start with parallel spins.", "Band gap (LAK): 2.15 eV, indirect, from W to L. The least direct gap is 2.41 eV, at L."]}, "run_times": {"this_calculation": ["VASP, LAK single point (9 atoms, 16 k-points, spin-polarised, light settings): 1.8 min on 4 vCPUs (AMD EPYC).", "The learned potential PET-OMat, finite-difference Hessian to precondition DFT's relaxation, 2 runs (9 atoms): 11 to 12 s each on 4 vCPUs (AMD EPYC).", "VASP, LAK relaxation, 2 runs (9 atoms, 3 steps): 3.5 min (16 k-points) and 4.5 min (4×4×4 k-mesh) on 4 vCPUs (AMD EPYC).", "VASP, LAK single point with band energies (9 atoms, 3×3×3 k-mesh, bands at 33 k-points): 5.3 min on 4 vCPUs (AMD EPYC).", "Together these used 62 vCPU-minutes."]}}